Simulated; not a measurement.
{"material": "GaN with La on 8.33% of the cation sites, as a (0001) film at +2% biaxial strain", "series": ["GaN with 4 X on cation sites, in a cell of 48 formula units, as a film at +2% strain: the element X changes", "Wurtzites with 4 La on cation sites, in a cell of 48 formula units, as a film at +2% strain: the host changes", "GaN with 4 La on cation sites, in a cell of 48 formula units, as a film: the strain changes", "GaN with n La on cation sites, in a cell of 48 formula units, as a film at +2% strain: the number n changes"], "method": "Plane-wave PAW DFT in our DFT code, with static nuclei, in a neutral periodic cell of 48 formula units, Ga44La4N48. Structures were searched with the learned potential PET-MAD, which also proposed the steps, and relaxed on r²SCAN+rVV10's forces at the k-point (¼, ¼, ¼). Values in r²SCAN, PBEsol and LDA are each relaxed again in that functional, on its own lattice, and HSE06's are single points on the r²SCAN+rVV10 structures. Energies, gaps and charges are taken on four k-points that include Γ, after a search for lower electronic states, which also tries spin in the main method, and in the others if the gap is narrow. A gap is between the last filled and the first empty level there, a defect's included. The smooth cutoff is centred at 570 eV, or 510 eV in HSE06. The film is a bulk cell with no surfaces, whose plane is held at this strain from the same composition's stress-free wurtzite phase (positive is tensile). Its height is free. The cations are in one fixed quasi-random arrangement. Coordinations are Hoppe's effective ones, with their weighted bond lengths. The dopants' and vacancies' sites aren't searched again in the reversed state, so it can differ in energy. Uniform reversal is a climbing elastic band on which the columns of atoms along c are held in step. The atoms are otherwise free. A barrier is its top over the starting state. That top wasn't tested for a second unstable direction, so a lower way may lie beside it. The polarisation is half the charge that a reversal moves along c, by Berry phases. Those phases, and the images' and the reversed state's energies, are at (¼, ¼, ¼). The steepest slope is the field along c at which the band's own path would run downhill throughout. Nothing is relaxed in a field, so it only estimates the intrinsic coercive field. Real films switch by nuclei and moving walls, at lower fields. The free path holds no atoms, and its barrier depends on the cell's size. It was searched with PET-MAD, on which its way between the saddles rests. The other methods have only the saddle that is highest in the main one.", "known_errors": ["The checks against measurements give mean differences, for r²SCAN+rVV10 unless another method is named. Our marks were set beforehand. A value's is in brackets, and changes between compositions or stresses have to be within 50% of their size, with 80% going the right way.", "The polarisation, against the remanent one of AlScN, AlBN, AlYN, AlGdN, GaScN and ZnMgO films: 7% off on 15 values (mark 10%); the changes are 37% off; 6 of 6 go the right way. This met our marks.", "The steepest slope of a uniform reversal's energy against its polarisation, in stress-free cells, against alloy films' coercive fields: 4.0 times as large on 9 values (mark 50%). This missed our marks. In clamped AlScN it's 6 times. Films switch by nuclei and moving walls.", "That slope's relative changes, against those of coercive fields: the changes are 39% off; 12 of 14 go the right way. This met our marks.", "Barriers have no measured values. Other dopants weren't checked, nor the effects of vacancies.", "VASP's r²SCAN+rVV10 differs by 1% on 6 barriers (of 228 meV per formula unit on average).", "In undoped crystals, on 24 barriers (of 409 meV per formula unit on average), the differences from the RPA are 3% for r²SCAN+rVV10, 4% for r²SCAN, 8% for PBEsol, 4% for LDA and 2% for HSE06.", "The free path is searched twice, the second time harder, and the lower sound one is kept. ", "Our DFT code warns that the Berry phases' mesh is coarse, but 2×2×4 k-points changed 7 polarisations by 0.2% at most.", "Another quasi-random arrangement of the dopants changed 12 uniform barriers by 4% on average, and 19 meV per formula unit at most."], "starting_state": {"r²SCAN+rVV10": {"a_A": 3.313, "c_A": 5.185, "c_over_a": 1.565, "mean_u": 0.3842, "least_and_most_buckling_of_a_column_A": [0.4, 0.67], "volume_per_cation_site_A3": 24.65, "by_element": {"Ga": {"coordination": 4.0, "bond_A": 1.974, "bader_charge_e": 1.64}, "La": {"coordination": 4.2, "bond_A": 2.353, "bader_charge_e": 1.87}, "N": {"coordination": 3.8, "bond_A": 1.98, "bader_charge_e": -1.66}}, "mean_stress_in_the_plane_GPa": 6.9}, "gap_eV": {"r²SCAN+rVV10": 1.79, "HSE06": 2.69}}, "uniform_reversal": {"by the layered hexagonal structure": {"motion": "Each buckled layer flattens, and buckles the other way.", "barrier_meV_per_formula_unit": {"r²SCAN+rVV10": 431.5, "r²SCAN": 427.8, "PBEsol": 405.9, "LDA": 426.2, "HSE06": 433.7}, "polarisation_uC_per_cm2": {"r²SCAN+rVV10": 118.7, "r²SCAN": 118.4, "PBEsol": 118.2, "LDA": 120.5}, "steepest_slope_as_a_field_there_and_back_MV_per_cm": {"r²SCAN+rVV10": [35.8, 35.6], "r²SCAN": [35.7, 35.6], "PBEsol": [33.8, 33.6], "LDA": [35.8, 35.5]}, "reversed_state's_energy_meV_per_formula_unit": {"r²SCAN+rVV10": 1.3, "r²SCAN": 1.3, "PBEsol": 1.2, "LDA": 1.3}, "r²SCAN+rVV10": {"anions'_mean_travel_against_the_cations_A": 1.2, "effective_charge_of_an_anion_over_that_travel_e": -3.05, "images": {"charge_switched_uC_per_cm2": [0.0, 5.1, 17.5, 35.4, 58.3, 87.1, 118.6, 150.6, 180.0, 204.0, 221.8, 233.1, 237.5], "energy_meV_per_formula_unit": [0.0, 11.0, 56.8, 147.7, 270.4, 386.1, 432.1, 385.0, 265.8, 136.9, 49.9, 10.6, 1.3], "largest_force_left_eV_per_A": 0.06}}, "top": {"r²SCAN+rVV10": {"a_A": 3.313, "c_A": 5.013, "c_over_a": 1.513, "mean_u": 0.4999, "least_and_most_buckling_of_a_column_A": [-0.01, 0.01], "volume_per_cation_site_A3": 23.83, "by_element": {"Ga": {"coordination": 3.3, "bond_A": 1.905, "bader_charge_e": 1.67}, "La": {"coordination": 4.1, "bond_A": 2.308, "bader_charge_e": 1.85}, "N": {"coordination": 3.1, "bond_A": 1.904, "bader_charge_e": -1.69}}, "mean_stress_in_the_plane_GPa": -6.4}, "gap_eV": {"r²SCAN+rVV10": 1.89, "HSE06": 2.68}}}}, "lowest_free_path_found": {"search": "PET-MAD relaxed 10 paths, towards 1 reversed state. The one that was kept, by its r²SCAN+rVV10 top, began as the route by the layered hexagonal structure, taken by single columns. It has 22 high summits in PET-MAD, of which r²SCAN+rVV10 refined 1.", "barrier_meV_per_formula_unit": {"r²SCAN+rVV10": 81.8, "r²SCAN": 77.1, "PBEsol": 76.8, "LDA": 81.8, "HSE06": 75.9}, "r²SCAN+rVV10": {"barrier_eV_per_cell": 3.93, "barrier_over_the_lowest_uniform_one": 0.19, "columns_at_the_top": {"under a fifth of the way": 15, "on their way": 1, "over four fifths of the way": 8}}, "top": {"r²SCAN+rVV10": {"a_A": 3.313, "c_A": 5.251, "c_over_a": 1.585, "mean_u": 0.4662, "least_and_most_buckling_of_a_column_A": [-0.7, 0.7], "volume_per_cation_site_A3": 24.96, "by_element": {"Ga": {"coordination": 3.9, "bond_A": 1.965, "bader_charge_e": 1.64}, "La": {"coordination": 4.3, "bond_A": 2.373, "bader_charge_e": 1.88}, "N": {"coordination": 3.7, "bond_A": 1.971, "bader_charge_e": -1.66}}, "mean_stress_in_the_plane_GPa": 5.4}, "gap_eV": {"r²SCAN+rVV10": 1.72, "HSE06": 2.59}}}, "changes": {"from": "GaN with La on 8.33% of the cation sites, as a (0001) film at 0% biaxial strain", "the barrier to uniform reversal by the layered hexagonal structure, in meV per formula unit": {"r²SCAN+rVV10": -76.3, "r²SCAN": -64.9, "PBEsol": -74.3, "LDA": -80.7, "HSE06": -67.3, "methods_agree_on_the_sign": "yes"}, "the barrier on the lowest free path found, in meV per formula unit": {"r²SCAN+rVV10": -6.5, "r²SCAN": -4.9, "PBEsol": -6.0, "LDA": -7.2, "HSE06": -3.7, "methods_agree_on_the_sign": "yes"}, "the polarisation that reverses by the layered hexagonal structure, in μC/cm²": {"r²SCAN+rVV10": -7.8, "r²SCAN": -7.4, "PBEsol": -7.8, "LDA": -8.1, "methods_agree_on_the_sign": "yes"}}, "r²SCAN+rVV10_structure_at_the_top_by_the_layered_hexagonal_structure": {"cell_A": [[9.94, 0.0, 0.0], [0.0, 11.478, 0.0], [0.0, 0.0, 10.026]], "fractional_positions": {"Ga": "0.9999 0.0017 0.9745; 0.1636 0.2516 0.9719; 0.0036 0.1683 0.2141; 0.1615 0.4194 0.2011; 0.9908 0.0026 0.4670; 0.1578 0.2530 0.4673; 0.9997 0.1680 0.7283; 0.1589 0.4159 0.7314; 0.9986 0.5007 0.9675; 0.1612 0.7509 0.9688; 0.0032 0.6665 0.2171; 0.1622 0.9146 0.2064; 0.9879 0.4992 0.4732; 0.1551 0.7525 0.4731; 0.9997 0.6637 0.7288; 0.1589 0.9164 0.7317; 0.3309 0.9979 0.9713; 0.5022 0.2447 0.9856; 0.3274 0.1691 0.2003; 0.5008 0.4091 0.2083; 0.5095 0.2474 0.4516; 0.3287 0.1599 0.7439; 0.3319 0.5007 0.9717; 0.5005 0.7523 0.9540; 0.3271 0.6729 0.1985; 0.4966 0.9249 0.2091; 0.5064 0.7533 0.4957; 0.3246 0.6747 0.7421; 0.5033 0.9188 0.7379; 0.6705 0.9981 0.9699; 0.8345 0.2463 0.9746; 0.6710 0.1625 0.2122; 0.8383 0.4079 0.2044; 0.6776 0.0006 0.4761; 0.8344 0.2488 0.4668; 0.6740 0.1559 0.7284; 0.8395 0.4125 0.7384; 0.6704 0.4979 0.9705; 0.8358 0.7521 0.9643; 0.8397 0.9228 0.2191; 0.6800 0.4974 0.4713; 0.8383 0.7527 0.4878; 0.6746 0.6707 0.7293; 0.8400 0.9174 0.7283", "La": "0.3323 0.0020 0.4722; 0.5027 0.4065 0.7187; 0.3271 0.5067 0.4619; 0.6648 0.6700 0.2255", "N": "0.0015 0.0068 0.2069; 0.1646 0.2526 0.2013; 0.9996 0.1642 0.4805; 0.1352 0.4092 0.4500; 0.0013 0.0031 0.7347; 0.1675 0.2516 0.7376; 0.9987 0.1671 0.9618; 0.1655 0.4184 0.9841; 0.9945 0.5032 0.2049; 0.1627 0.7478 0.2009; 0.9996 0.6605 0.4876; 0.1356 0.9083 0.4524; 0.9993 0.4977 0.7359; 0.1592 0.7552 0.7412; 0.9956 0.6662 0.9583; 0.1651 0.9171 0.9862; 0.3297 0.0047 0.2108; 0.4980 0.2427 0.2052; 0.3326 0.2016 0.4728; 0.5289 0.4082 0.4527; 0.3260 0.9936 0.7330; 0.5031 0.2135 0.7299; 0.3311 0.1655 0.9709; 0.4970 0.4132 0.9733; 0.3356 0.5037 0.2056; 0.4730 0.7679 0.2127; 0.3308 0.7025 0.4805; 0.5301 0.9103 0.4914; 0.3076 0.5124 0.7290; 0.5013 0.7482 0.7364; 0.3326 0.6683 0.9620; 0.4996 0.9196 0.9552; 0.6678 0.9955 0.2052; 0.8388 0.2452 0.2268; 0.6708 0.1616 0.4530; 0.8338 0.4124 0.4753; 0.6750 0.9947 0.7411; 0.8306 0.2477 0.7147; 0.6710 0.1649 0.9875; 0.8377 0.4098 0.9674; 0.6702 0.4743 0.1907; 0.8605 0.7648 0.2409; 0.6688 0.6616 0.4868; 0.8347 0.9179 0.4779; 0.6918 0.5108 0.7493; 0.8383 0.7539 0.7108; 0.6694 0.6708 0.9670; 0.8367 0.9148 0.9696"}}, "run_times": ["one route's r²SCAN+rVV10 relaxations and elastic bands in our DFT code, with starts and steps from PET-MAD (96 atoms): 2,559 s on 8 vCPUs (Intel Xeon).", "a search for paths with PET-MAD, and its r²SCAN+rVV10 saddles in our DFT code, 2 runs (96 atoms): 1,972 to 4,202 s each on 16 vCPUs (AMD EPYC).", "r²SCAN+rVV10 single points in our DFT code, with a search for lower electronic states and Bader charges (96 atoms): 2,100 s on 8 vCPUs (Intel Xeon).", "the phases, bands and saddle relaxed again in r²SCAN, in our DFT code, with steps from PET-MAD (96 atoms): 762 s on 8 vCPUs (AMD EPYC).", "r²SCAN single points in our DFT code, with a search for lower electronic states (96 atoms): 466 s on 8 vCPUs (Intel Xeon).", "the phases, bands and saddle relaxed again in PBEsol, in our DFT code, with steps from PET-MAD (96 atoms): 659 s on 8 vCPUs (AMD EPYC).", "PBEsol single points in our DFT code, with a search for lower electronic states (96 atoms): 80 s on 8 vCPUs (AMD EPYC).", "the phases, bands and saddle relaxed again in LDA, in our DFT code, with steps from PET-MAD (96 atoms): 519 s on 8 vCPUs (AMD EPYC).", "LDA single points in our DFT code, with a search for lower electronic states (96 atoms): 83 s on 8 vCPUs (Intel Xeon).", "HSE06 single points in our DFT code, with a search for lower electronic states (96 atoms): 1,663 s on 16 vCPUs (Intel Xeon).", "r²SCAN+rVV10 single points in our DFT code, with a search for lower electronic states and Berry phases (96 atoms): 376 s on 8 vCPUs (AMD EPYC 9755).", "r²SCAN single points in our DFT code, with a search for lower electronic states and Berry phases (96 atoms): 247 s on 8 vCPUs (AMD EPYC).", "PBEsol single points in our DFT code, with a search for lower electronic states and Berry phases (96 atoms): 247 s on 8 vCPUs (AMD EPYC 9755).", "LDA single points in our DFT code, with a search for lower electronic states and Berry phases (96 atoms): 391 s on 8 vCPUs (Intel Xeon)."]}